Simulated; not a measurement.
{"formula": "Mg2Co5GaB2", "space_group": "P4/mbm", "property": "relaxed structure and formation energy", "method": {"name": "r²SCAN", "program": "dft", "known_error": "On alloys and other crystals with few anions or none in our tests, it missed measured formation enthalpies by 0.05 eV per atom and volumes by 1.5% on average. Its competing phases and elements may have used any of our builds. Put on one zero, their energies agreed within 0.13 meV per atom in nine of ten, but about one magnetic run in fifty ended in another state."}, "notes": ["A learned potential took the relaxation's first steps, and DFT finished it. No distortion of lower symmetry was looked for, except any that an order of spins or orbitals brings, so the crystal may be unstable against one.", "The hull is built from a list of measured and predicted phases of these elements, in the same method. Most of those were relaxed by a learned potential and then loosely by DFT, which in a few left the potential's cell as it was.", "In our tests the cohesive energies of 22 transition metals missed by 0.4 eV per atom on average, and a compound carries its elements' errors in proportion.", "The states at the Fermi level are averaged over about 0.1 eV.", "A label such as Co1 counts that element's sites, in the structure's order.", "Our list of phases has no other structure of this formula, so none was compared.", "r²SCAN puts the magnetic metals Cr, Fe and Co too low in energy beside many of their compounds, so one that has been made can seem unstable, most of all where that element is among its competing phases. In our tests, the formation energies of CoSb, Co₂P, Zr₂Co, HfCo₂, FeGe, FeSi and Cr₃Si lay about 0.1 to 0.2 eV per atom above measured ones, but those of Pt's alloys with Cr or Fe (CrPt₃, FePt, FePt₃ and Fe₃Pt) lay about as far below."], "values": {"formation_energy_eV_per_atom": -0.183, "energy_above_hull_meV_per_atom": 16, "cohesive_energy_eV_per_atom": 4.41, "band_gap_eV": 0.0, "states_at_fermi_level_per_eV_per_atom": 0.4, "unenhanced_sommerfeld_coefficient_mJ_per_K2_per_mol_of_atoms": 0.94, "density_g_per_cm3": 6.85, "volume_Å3_per_atom": 10.54, "magnetic_order": "none", "dimensions_of_bonding": 3, "is_polar": false, "nearest_neighbours_Å": {"Co–B": 2.0, "Co–Ga": 2.45, "Mg–B": 2.48}, "neighbours": {"Mg": "3 B (1 at 2.48 and 2 at 2.66 Å), 10 Co (2 at 2.58, 4 at 2.65 and 4 at 2.71 Å) and 2 Mg at 2.76 Å", "Co1": "4 B at 2.05 Å, 6 Co (4 at 2.51 and 2 at 2.76 Å) and 4 Mg at 2.58 Å", "Co2": "2 B at 2.00 Å (87° apart), 2 Ga at 2.45 Å, 4 Co (1 at 2.51, 1 at 2.60 and 2 at 2.76 Å) and 4 Mg (2 at 2.65 and 2 at 2.71 Å)", "Ga": "8 Co at 2.45 Å and 2 Ga at 2.76 Å", "B": "6 Co (4 at 2.00 and 2 at 2.05 Å) and 3 Mg (1 at 2.48 and 2 at 2.66 Å)"}, "shortest_distances_of_other_pairs_Å": {"Mg–Ga": 3.22}, "lowest_mixture_of_other_formulas": [{"formula": "Mg2Co3Ga", "space_group": "R-3m", "share_of_atoms": 0.6, "formation_energy_eV_per_atom": -0.141, "structure_is_from": "our own calculations"}, {"formula": "CoB", "space_group": "Pnma", "share_of_atoms": 0.4, "formation_energy_eV_per_atom": -0.287, "structure_is_from": "the Materials Project"}], "energy_above_that_mixture_meV_per_atom": 16}, "structure": {"cell": {"a": 8.737, "c": 2.762}, "sites": [["Mg", "4g", 0.1765, 0.6765, 0], ["Co", "2c", 0, 0.5, 0.5], ["Co", "8j", 0.0691, 0.2207, 0.5], ["Ga", "2a", 0, 0, 0], ["B", "4g", 0.3774, 0.8774, 0]], "relaxed_in": "r²SCAN", "before_relaxation": {"source": "a calculated one from the Alexandria database", "space_group": "P4/mbm", "cell": {"a": 8.835, "c": 2.784}, "sites": [["Mg", "4g", 0.1771, 0.6771, 0], ["Co", "2c", 0, 0.5, 0.5], ["Co", "8j", 0.068, 0.2214, 0.5], ["Ga", "2a", 0, 0, 0], ["B", "4g", 0.3768, 0.8768, 0]]}}, "notes_on_the_results": {"notes": ["The formation energy is relative to hcp Mg, ferromagnetic fcc Co (lower in r²SCAN than its usual form), α-Ga and α-rhombohedral B.", "The relaxed crystal is itself among the listed phases, one from Alexandria.", "No lower state came from starting with parallel or opposed spins. The first, coarse run had moments, which died in the relaxation."]}, "run_times": {"relaxation_and_ground_state": ["The learned potential PET-OMat, first guess at the structure, which DFT may not use (20 atoms): 7 s on 4 vCPUs (Intel Xeon).", "r²SCAN single point, 7 runs (20 atoms): from 14 s (144 k-points, light settings) to 39 s (144 k-points, spin-polarised, light settings) on 4 vCPUs, summing to 3.4 min.", "r²SCAN single point, 10 runs (spin-polarised, light settings): from 13 s (20 atoms, 144 k-points) to 28 s (40 atoms, 72 k-points) on 16 vCPUs (AMD EPYC), summing to 3.5 min.", "r²SCAN relaxation, 3 runs (20 atoms): from 18 s (384 k-points, 4 steps) to 39 s (162 k-points, spin-polarised, 5 steps) on 16 vCPUs (AMD EPYC), summing to 92 s.", "r²SCAN single point with band energies (20 atoms, 224 k-points, bands at 133 k-points): 19 s on 16 vCPUs (AMD EPYC).", "Together these used 1.7 vCPU-hours."]}}